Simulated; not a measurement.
{"formula": "BaRhPt2In4", "space_group": "R-3m", "property": "orbital make-up of the electronic states", "method": {"name": "r²SCAN, with Löwdin's projections of the states", "program": "our DFT code", "known_error": "In our tests on 61 crystals, our DFT code and VASP agreed within 0.05 eV on a centre and 1 point on a share nine times in ten, but another choice of orbitals often changes a share by 10 to 60% of itself, and typically moves a centre by 0.1 eV, or by 0.3 for an early metal's d and 0.7 for a metal's p."}, "notes": ["Our DFT code projects the states on free atoms' orbitals, made orthogonal by Löwdin's method, and our own script averages over energy, so counts and shares are approximate.", "A shell's centre is the mean energy of the middle 80% of its filled states, over all its element's atoms, and its marks are the means around their 10% and 90% points. Its count includes its share of the bonds, so a formally empty shell has one too.", "Energies are from the Fermi level, and states are counted down to −12 eV, or −17 for Ba 5p, In 5s and In 5p. A shell may have gaps between its marks, so its centre is a mean and needn't be a level. Weight in a distant band can pull a mark far out, and the centre too.", "Densities of states are of both spins, and are converged to about 5%, except beside narrow peaks and in dips. Those at the Fermi level are averaged over about 0.1 eV, so beside a steep edge they take in its tail.", "The rest of the states lies in shells that aren't named, such as most elements' outer s, or in no orbital, as between the atoms. Most metals' empty p shells aren't projected on, so their neighbours' counts and shares take in part of that weight.", "The empty d shell of Ba is projected on for the shares, and not for the counts.", "The d shell of Ba is wide enough to take in part of the neighbours' states, so its weight at the Fermi level can be too high.", "These states are calculated without spin–orbit coupling, which would split Ba 5p, In 5p and Pt 5d."], "values": {"filled_shells": {"Ba 5p": {"electrons_per_atom": 5.9, "centre_eV": -13.89, "lower_mark_eV": -14.2, "upper_mark_eV": -13.8}, "Rh 4d": {"electrons_per_atom": 8.5, "centre_eV": -2.12, "lower_mark_eV": -4.4, "upper_mark_eV": -0.9}, "Pt 5d": {"electrons_per_atom": 9.1, "centre_eV": -3.23, "lower_mark_eV": -4.8, "upper_mark_eV": -1.7}, "In 5s": {"electrons_per_atom": 1.2, "centre_eV": -5.8, "lower_mark_eV": -8.7, "upper_mark_eV": -1.6}, "In 5p": {"electrons_per_atom": 2.2, "centre_eV": -3.22, "lower_mark_eV": -7.6, "upper_mark_eV": -0.5}}, "states_at_the_fermi_level_per_eV_per_atom": 0.48, "mean_states_per_eV_per_atom_in_ranges_from_the_fermi_level": {"−1.5 to 0 eV": 0.57, "−0.3 to 0 eV": 0.51, "0 to 0.3 eV": 0.34, "0 to 1.5 eV": 0.38}, "shares_at_the_fermi_level_percent": {"In 5p": 38, "Rh 4d": 17, "Pt 5d": 17, "Ba 5d": 11, "In 5s": 9, "the rest": 8}, "states_at_the_fermi_level_per_eV_per_atom_of_its_element": {"Ba 5d": 0.44, "Rh 4d": 0.66, "Pt 5d": 0.32, "In 5s": 0.082, "In 5p": 0.36}}, "structure": {"cell": {"a": 4.543, "c": 31.036}, "sites": [["Ba", "3a", 0, 0, 0], ["Rh", "3b", 0, 0, 0.5], ["Pt", "6c", 0, 0, 0.226], ["In", "6c", 0, 0, 0.1354], ["In", "6c", 0, 0, 0.4088]], "relaxed_in": "r²SCAN", "starting_structure": "a calculated one from the Alexandria database"}, "ground_state": {"method": "r²SCAN", "program": "our DFT code", "energy_above_hull_meV_per_atom": 91, "magnetic_order": "none"}, "notes_on_the_results": {"notes": ["Within 1.5 eV of the Fermi level the density of states, per eV and atom and averaged over about 0.1 eV, is highest (0.80) at the lower end of that range. Within 1.5 eV of the Fermi level it is lowest (0.28) at +0.35 eV."]}, "run_times": {"this_property": ["Our DFT code, r²SCAN single point with density of states, 2 runs (8 atoms, 9×9×9 k-mesh, 17×17×17 k-mesh for the density of states): 39 to 42 s each on 16 vCPUs (Intel Xeon).", "Of these, the runs added for the analysis of the shells (methods run: r²SCAN) used 10 vCPU-minutes.", "Of these, the runs added for the analysis of the Fermi level (methods run: r²SCAN) used 11 vCPU-minutes.", "A calculation may also rest on runs that weren't added for it."]}}